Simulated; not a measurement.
{"formula": "Cu2CdSnSe3S", "space_group": "Cm", "property": "a calculation that gave no result", "of": {"calculation": "a switching path"}, "method": {"name": "a switching path, for the crystal as relaxed in r²SCAN", "program": "The DFT code for the ground state"}, "notes": ["The remaining notes are on the crystal's structure and ground state.", "r²SCAN puts Cu's and Ag's filled d levels too high, so such a compound's gap is typically 0.6 to 1.1 eV too narrow, and can close."], "structure": {"cell": {"a": 8.172, "b": 8.185, "c": 6.962, "beta": 125.59}, "sites": [["Cu", "4b", 0, 0.2357, 0], ["Cd", "2a", 0.4854, 0, 0.4789], ["Sn", "2a", 0.9977, 0, 0.4849], ["Se", "2a", 0.6104, 0, 0.2018], ["Se", "4b", 0.1355, 0.2452, 0.7686], ["S", "2a", 0.0995, 0, 0.2129]], "relaxed_in": "r²SCAN", "starting_structure": "a calculated one from the Open Quantum Materials Database"}, "ground_state": {"method": "r²SCAN", "program": "dft", "energy_above_hull_meV_per_atom": 13, "magnetic_order": "none"}, "notes_on_the_results": {"notes": ["The polarisation would be the change from a reference, a non-polar structure halfway to the reversed crystal, and each one that DFT was given couldn't be relaxed, or changed too far as it relaxed. The search found only far references, which take a large shear, or a shift of over 1.2 Å for some atom or 0.56 Å as a root mean square. A real crystal may well not switch by so long a route. Of three far references that were found, DFT was given only the nearest two. In r²SCAN the crystal's own gap is only 0.07 eV, under our limit of 0.15 eV, below which a Berry phase may not be converged."]}, "run_times": {"this_calculation": ["The learned potential PET-OMat, screening of polarisation-switching paths (8 atoms, 3 paths): 19 s on 4 vCPUs (AMD EPYC).", "r²SCAN relaxation, 6 runs (8 atoms): from 16 s (245 k-points, 6 steps) to 1.7 min (240 k-points, 22 steps) on 16 vCPUs (AMD EPYC), summing to 3.9 min.", "r²SCAN single point (8 atoms, 600 k-points): 29 s on 4 vCPUs (AMD EPYC).", "r²SCAN single point (8 atoms, 486 k-points): 24 s on 16 vCPUs (AMD EPYC).", "Together these used 72 vCPU-minutes."]}}